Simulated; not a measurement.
{"title": "Si₂H₅* → SiH(SiH₃)* + H*, at the two atoms of one dimer (Si–Si₂H₅ and Si–H) on Si(001)-2×1", "sort": "decomposition of an adsorbed fragment", "process": "epitaxy on Si from the vapour, or its doping, pretreatment or contamination", "equation": "Si₂H₅* → SiH(SiH₃)* + H*", "surface": "Si(001)-2×1: rows of dimers, eight to a cell. It is clean but for the reacting site. The site is the two atoms of one dimer (Si and Si), of which the first bears Si₂H₅ and the second H. In the equation, * marks a group on the surface.", "series": [{"series": "decomposition of an adsorbed fragment, as the reaction changes (crystal: Si; face: (001)-2×1; cover of the other sites: none; site: the two atoms of one dimer; other atom's group: H)", "what_changes": "the reaction", "here": "Si₂H₅* → SiH(SiH₃)* + H*, at the two atoms of one dimer (Si–Si₂H₅ and Si–H)"}, {"series": "decomposition of an adsorbed fragment, as the crystal changes (reaction: Si₂H₅* → SiH(SiH₃)* + H*; face: (001)-2×1; cover of the other sites: none; site: the two atoms of one dimer; other atom's group: H)", "what_changes": "the crystal", "here": "Si, at the two atoms of one dimer (Si–Si₂H₅ and Si–H)"}, {"series": "decomposition of an adsorbed fragment, as the crystal changes (reaction: Si₂H₅* → SiH(SiH₃)* + H*; face: (001)-2×1; cover of the other sites: none; other atom's group: H; strain: that of growth on Si; at the two atoms of one dimer (Si–Si₂H₅ and Si–H))", "what_changes": "the crystal", "here": "Si"}, {"series": "decomposition of an adsorbed fragment, as the face changes (reaction: Si₂H₅* → SiH(SiH₃)* + H*; crystal: Si; cover of the other sites: none; other atom's group: H)", "what_changes": "the face", "here": "(001)-2×1, at the two atoms of one dimer (Si–Si₂H₅ and Si–H)"}, {"series": "decomposition of an adsorbed fragment, as the site changes (reaction: Si₂H₅* → SiH(SiH₃)* + H*; crystal: Si; face: (001)-2×1; cover of the other sites: none; other atom's group: H)", "what_changes": "the site", "here": "at the two atoms of one dimer (Si–Si₂H₅ and Si–H)"}, {"series": "decomposition of an adsorbed fragment, as the top layers change (reaction: Si₂H₅* → SiH(SiH₃)* + H*; crystal: Si; face: (001)-2×1; cover of the other sites: none; site: the two atoms of one dimer; other atom's group: H)", "what_changes": "the top layers", "here": "the crystal's own, at the two atoms of one dimer (Si–Si₂H₅ and Si–H)"}], "method": {"slab": "The slab has 7 atomic layers, and was built at the bulk's r²SCAN+rVV10 lattice constants. Its lowest two layers are held, as is the underside's ending of H. The top's reconstruction and cover were chosen, and weren't tested against others. For this record DFT relaxed all but the 64 held atoms of the slab's 152 (Si₁₁₄H₃₈), in a periodic cell of 15.37 by 15.37 Å at 90° (2.36 nm²) that is 27.5 Å high.", "dft": "Plane-wave PAW DFT in our DFT code, with a cutoff of 510 eV (around which the plane waves fade out), the single k-point (0.25, 0.25), Gaussian smearing of 0.02 eV and a dipole correction. Structures were converged on r²SCAN+rVV10's own forces, to 0.03 eV/Å unless a doubt says otherwise, by our optimiser, in which a learned potential only chooses the next point. Each energy is then a single point with a search for lower electronic states, magnetic ones included. The values in HSE06-D3(BJ), rev-vdW-DF2 and RPBE are such single points on r²SCAN+rVV10's structures, and not those methods' own minima or saddles. RPBE has no dispersion term, so can put a state that dispersion binds, as it does a large adsorbed molecule, far too high.", "search": "Paths were searched with the potential PET-MAD (PET-MAD-S 1.6, learned from r²SCAN without spin), with D3(BJ) added. From 13 choices of reacting atoms it relaxed 119 poses with the bonds half made, tried to climb from 18 of them to saddles, and drove the bonds from 10 other starts, and found 11 paths, repeats included. The choices were of these sorts: the group's H moves to a surface Si atom that is two bonds from its site, and its Si atom bonds to a surface Si atom that is bonded to its site; the group's H moves to a surface Si atom that is two bonds from its site, and its Si atom bonds to a surface Si atom that is two bonds from its site; the group's H moves to a surface Si atom that is two bonds from its site, and its Si atom bonds to a surface Si atom that is three or more bonds from its site; the group's H moves to a surface Si atom that is three or more bonds from its site, and its Si atom bonds to a surface Si atom that is bonded to its site; the group's H moves to a surface Si atom that is three or more bonds from its site, and its Si atom bonds to a surface Si atom that is two bonds from its site; the group's H moves to a surface Si atom that is three or more bonds from its site, and its Si atom bonds to a surface Si atom that is three or more bonds from its site. 3 of the lowest paths were then tried in DFT. The record gives one that runs downhill from the gas if there is one, and otherwise the lowest, preferring those without side reactions. Each saddle has a negative curvature in DFT, and was followed down on both sides. A lower path, or another reaction altogether, may exist.", "zero_point_terms": "They are harmonic, from the vibrations of 16 atoms at and around the reacting bonds, with all the others held. Each is for r²SCAN+rVV10's own states, and needn't suit a method whose value is between others.", "warnings": "The optimiser's points go through the program's interface for dynamics, which can warn of a trajectory's energy whenever the search jumps to an unrelated structure. A real change of electronic state at a given structure shows against its single point, and is then listed as a doubt."}, "known_errors": ["This sort of step missed our check against measurements. Against a barrier that we estimated from the measured lifetime of SiH₃ on Si(001) and an assumed prefactor, with zero-point terms added and the lowest of our mechanisms, r²SCAN+rVV10 was 0.34 eV too low (36% of its size). On the same structures the error was 0.34 eV (37%) in HSE06-D3(BJ), 0.53 eV (56%) in rev-vdW-DF2, 0.40 eV (43%) in RPBE.", "In 94 random steps of this kind, a second search with two to four times the tries found a path more than 0.1 eV lower, or one with no barrier, in 6, where barriers averaged 1.0 eV. Six slower ones hadn't ended, and neither search can find a mechanism that wasn't among its routes.", "On our structures, mostly of non-metals, VASP's single points repeated 133 of r²SCAN+rVV10's barriers to 0.008 eV on average (1% of their mean size), and 159 reaction energies to 0.012 eV (1%). A finer k-mesh moved such values by under 0.01 eV on average (under 1%), and by 0.17 eV at most.", "Energies are electronic ones, extrapolated to no smearing, with no zero-point, thermal or entropy terms and no spin–orbit coupling. They hold for this slab and coverage, and the slab's size wasn't varied for this case."], "doubts": ["Some of these results are doubtful; see the notes after them."], "reacting_bonds": {"site_and_mechanism": "the group's H moves to a surface Si atom that is two bonds from its site, and its Si atom bonds to a surface Si atom that is two bonds from its site", "bonds_to_form": ["H152–Si7", "Si146–Si15"], "bonds_to_break": ["Si146–H152"]}, "outcome": "Two saddles were found on the path.", "values": [{"quantity": "barrier", "definition": "The energy of saddle 1 less that of the surface before the step. It's the path's largest rise from a minimum to a later saddle. The path itself starts 0.34 eV above the latter, and no barrier between those two was calculated.", "eV": null}, {"quantity": "reverse barrier", "definition": "The energy of saddle 1 less that of the path's end. It's the largest such rise on the way back from the path's end.", "eV": null}, {"quantity": "reaction energy", "definition": "The energy of the path's end less that of the surface before the step. It's negative where the step releases energy. The product is the minimum in which this path ends, and may not be the lowest.", "eV": {"r²SCAN+rVV10": -0.62, "HSE06-D3(BJ)": -0.44, "rev-vdW-DF2": -0.29, "RPBE": -0.52}, "agreement": "The slab's 3 methods with dispersion agree on the sign, and span 0.33 eV, or 53% of r²SCAN+rVV10's value. RPBE, without dispersion, has the same sign as r²SCAN+rVV10.", "zero_point_term_to_add_eV": {"r²SCAN+rVV10": 0.02}}, {"quantity": "reaction energy to the lowest product found", "definition": "The same equation's energy, to the lowest product of a separate search over sites and conformers, which was built by rule and relaxed by DFT. No path to that product was calculated. This case's series take this value. Its route or site, before it relaxed: the group's Si atom bridges to a Si atom of the next dimer along the row, and what it loses takes that dimer's other atom. In it Si15 is bonded to Si27, Si16, Si31 and Si146; Si16 is bonded to H151, Si28, Si32 and Si15; Si146 is bonded to H152, Si147, Si11 and Si15; H151 is bonded to Si16.", "eV": {"r²SCAN+rVV10": -0.76, "HSE06-D3(BJ)": -0.68, "rev-vdW-DF2": -0.64, "RPBE": -0.71}, "agreement": "The slab's 3 methods with dispersion agree on the sign, and span 0.12 eV, or 16% of r²SCAN+rVV10's value. RPBE, without dispersion, has the same sign as r²SCAN+rVV10."}], "notes": ["The search met a form of the surface 0.04 eV below the one that it began from, and energies count from the lower. A state that doesn't share that form may be too high by about as much.", "Where two minima follow each other on the path, the saddle between them wasn't located. They can differ in conformation or in bonding.", "No rate is given, since the barrier or the vibrations that were calculated don't support one.", "HSE06-D3(BJ)'s values are less sure, since the program warned of the surface before the step, saddle 1, saddle 2 and the path's end (dispersion reference change, gap may close)."], "states": {"about": "All of these are r²SCAN+rVV10's, unless a key names another method. An atom's number is its place in the cell, and a bonded neighbour is any atom within about 1.3 times the sum of the covalent radii, which at a saddle can be a mere contact. Energies count from the surface before the step, with any arriving gas far away. An imaginary wavenumber is from DFT's curvature along a direction that the optimiser's model gave, so its size is a lower limit. Stiff vibrations are the harmonic ones above 1300 cm⁻¹, of the atoms around the reacting bonds alone. Bader's charges are left out where their basins were doubtful, and on a slab with covalent bonds between like atoms, where their signs can mislead. Löwdin's are on another scale, and are too positive by the electrons that their orbitals miss, as their mean shows. Atoms' moments are Hirshfeld's. A slab's gap and edges are those of the whole thin slab at its k-points, surface states and underside included, so they aren't the material's own. Those points omit Γ, so they can overstate even the slab's gap, and serve only to compare states. The dipole is the whole cell's, and is positive where its positive end is on top.", "in_order": [{"state": "the surface before the step", "is": "a minimum", "energy_eV": 0.0, "lengths_Å": {"H152–Si7": 5.89, "Si146–Si15": 4.28, "Si146–H152": 1.49}, "stiff_vibrations_per_cm": [1782, 2177, 2201, 2209, 2226], "bonded_neighbours_Å": {"Si7": "Si8 2.32, Si19 2.38, Si23 2.39", "Si15": "Si16 2.31, Si31 2.37, Si27 2.39", "Si146": "H152 1.49, H151 1.49, Si11 2.35, Si147 2.36", "H152": "Si146 1.49"}, "loewdin_charges_e": {"Si7": -0.15, "Si15": -0.14, "Si146": 0.26, "H152": -0.04, "mean of all atoms": 0.04}, "gap_eV": {"r²SCAN+rVV10": 0.77, "HSE06-D3(BJ)": 1.14}, "band_edges_from_the_vacuum_eV": {"r²SCAN+rVV10": {"highest_filled": -5.13, "lowest_empty": -4.37}, "HSE06-D3(BJ)": {"highest_filled": -5.3, "lowest_empty": -4.16}}, "dipole_e_Å": -0.01}, {"state": "the path's start", "is": "a minimum", "energy_eV": 0.34, "lengths_Å": {"H152–Si7": 4.05, "Si146–Si15": 4.65, "Si146–H152": 1.49}, "other_bonds_since_the_reactants": "Si10–H149 parted"}, {"state": "saddle 1", "is": "a saddle", "energy_eV": 1.05, "lengths_Å": {"H152–Si7": 1.65, "Si146–Si15": 5.46, "Si146–H152": 1.98}, "angles_deg": {"Si146–H152–Si7": 136, "H152–Si146–Si15": 136}, "imaginary_wavenumber_per_cm": 792, "stiff_vibrations_per_cm": [2153, 2196, 2214, 2224], "bonded_neighbours_Å": {"Si7": "H152 1.65, Si23 2.34, Si8 2.38, Si19 2.38", "Si15": "Si16 2.31, Si27 2.34, Si31 2.34", "Si146": "H151 1.49, Si11 2.33, Si147 2.33", "H152": "Si7 1.65"}, "loewdin_charges_e": {"Si7": 0.11, "Si15": 0.03, "Si146": 0.19, "H152": -0.06, "mean of all atoms": 0.04}, "moments_muB": {"cell": 0.0, "Si8": 0.55, "Si15": 0.46, "Si16": -0.45, "Si146": -0.39}, "gap_eV": {"r²SCAN+rVV10": 0.32, "HSE06-D3(BJ)": 0.62}, "dipole_e_Å": -0.07, "other_bonds_since_the_reactants": "Si10–H149 parted"}, {"state": "intermediate 1", "is": "a minimum", "energy_eV": 0.58, "lengths_Å": {"H152–Si7": 1.49, "Si146–Si15": 4.63, "Si146–H152": 3.88}, "other_bonds_since_the_reactants": "Si10–H149 parted"}, {"state": "intermediate 2", "is": "a minimum", "energy_eV": 0.29, "lengths_Å": {"H152–Si7": 1.49, "Si146–Si15": 4.11, "Si146–H152": 4.49}, "other_bonds_since_the_reactants": "Si15–H150 formed, and Si10–H149 parted"}, {"state": "saddle 2", "is": "a saddle", "energy_eV": 0.69, "lengths_Å": {"H152–Si7": 1.49, "Si146–Si15": 3.51, "Si146–H152": 5.02}, "angles_deg": {"Si146–H152–Si7": 92, "H152–Si146–Si15": 138}, "imaginary_wavenumber_per_cm": 60, "stiff_vibrations_per_cm": [1789, 2138, 2163, 2222, 2255], "bonded_neighbours_Å": {"Si7": "H152 1.49, Si23 2.36, Si19 2.36, Si8 2.39", "Si15": "H150 1.90, Si31 2.34, Si16 2.37, Si27 2.38", "Si146": "H151 1.49, Si11 2.25, Si147 2.32, Si27 2.51", "H152": "Si7 1.49"}, "loewdin_charges_e": {"Si7": 0.17, "Si15": 0.25, "Si146": 0.21, "H152": -0.04, "mean of all atoms": 0.04}, "moments_muB": {"cell": 0.0, "Si8": 0.59, "Si10": -0.14, "Si13": -0.13, "Si5": -0.11}, "gap_eV": {"r²SCAN+rVV10": 0.07, "HSE06-D3(BJ)": 0.14}, "dipole_e_Å": 0.14, "other_bonds_since_the_reactants": "Si15–H150 and Si27–Si146 formed, and Si10–H149 parted"}, {"state": "the path's end", "is": "a minimum", "energy_eV": -0.62, "lengths_Å": {"H152–Si7": 1.49, "Si146–Si15": 2.42, "Si146–H152": 5.78}, "stiff_vibrations_per_cm": [2135, 2164, 2201, 2215, 2219], "bonded_neighbours_Å": {"Si7": "H152 1.49, Si23 2.37, Si19 2.37, Si8 2.40", "Si15": "Si27 2.35, Si16 2.39, Si31 2.41, Si146 2.42", "Si146": "H151 1.50, Si147 2.34, Si11 2.42, Si15 2.42", "H152": "Si7 1.49"}, "loewdin_charges_e": {"Si7": 0.16, "Si15": 0.01, "Si146": 0.19, "H152": -0.04, "mean of all atoms": 0.04}, "moments_muB": {"cell": 0.0, "Si8": 0.59, "Si16": -0.57}, "gap_eV": {"r²SCAN+rVV10": 0.64, "HSE06-D3(BJ)": 1.01}, "dipole_e_Å": -0.08, "other_bonds_since_the_reactants": "Si10–H149 parted"}]}, "structures": {"about": "Positions in Å of the reacting groups and the atoms that hold them, with the vacuum along +z. The slab is periodic in its plane, so two bonded atoms may be printed a cell apart. The minima and saddles are r²SCAN+rVV10's.", "the path's start": "Si7 8.42 3.83 14.84; Si8 10.73 3.86 14.89; Si11 8.38 7.69 15.02; Si15 8.43 11.55 14.82; Si16 10.74 11.52 14.89; Si19 7.79 1.82 13.81; Si23 7.79 5.79 13.75; Si27 7.79 9.58 13.76; Si31 7.79 13.56 13.81; Si146 7.41 7.66 17.15; Si147 7.90 9.60 18.36; H150 7.17 10.75 17.79; H151 5.93 7.53 16.96; H152 7.88 6.45 17.88", "saddle 1": "Si7 8.36 3.93 14.96; Si8 10.74 3.89 14.92; Si11 8.40 7.58 15.00; Si15 8.42 11.54 14.85; Si16 10.73 11.51 14.90; Si19 7.78 1.89 13.88; Si23 7.84 5.77 13.60; Si27 7.77 9.55 13.83; Si31 7.79 13.55 13.83; Si146 7.57 6.56 16.92; Si147 8.26 7.19 19.05; H150 7.66 8.48 19.47; H151 6.09 6.39 16.80; H152 7.95 4.70 16.36", "saddle 2": "Si7 8.38 3.83 14.98; Si8 10.78 3.85 14.94; Si11 8.57 7.58 14.87; Si15 8.71 11.63 14.64; Si16 10.98 11.52 15.30; Si19 7.80 1.87 13.80; Si23 7.78 5.71 13.70; Si27 7.72 9.65 13.74; Si31 7.79 13.60 13.76; Si146 7.10 8.84 16.03; Si147 7.52 10.71 17.33; H150 7.85 11.83 16.32; H151 5.67 8.45 15.92; H152 7.86 3.89 16.38", "the path's end": "Si7 8.34 3.85 15.03; Si8 10.74 3.87 14.97; Si11 8.39 7.89 14.98; Si15 8.35 11.33 14.98; Si16 10.74 11.46 14.92; Si19 7.78 1.88 13.83; Si23 7.75 5.84 13.89; Si27 7.87 9.61 13.46; Si31 7.77 13.42 13.92; Si146 7.65 9.60 16.52; Si147 8.41 9.61 18.73; H150 7.94 10.83 19.43; H151 6.15 9.60 16.47; H152 7.86 3.83 16.44"}, "notes_on_the_results": {"doubts": ["In at least one state a bare dimer is flat, with opposed spins, where the clean face's are buckled. ", "The program warned of the lowest product in HSE06-D3(BJ) (dispersion reference change).", "By the path's start, Si10–H149 parted too. The equation doesn't show that, and the energies include it.", "Another proposed path, which might be lower, came to nothing in DFT. A fragment took another site first."]}, "run_times": ["relaxations with the learned potential PET-MAD and D3(BJ) (152 atoms): 112 s on 8 vCPUs (AMD EPYC).", "r²SCAN+rVV10 relaxation in our DFT code, with the learned potential PET-MAD choosing the steps, 21 runs (152 atoms): 100 to 645 s each on 16 vCPUs (AMD EPYC, Intel Xeon).", "r²SCAN+rVV10 single point in our DFT code, with a search for lower electronic states, 33 runs (152 atoms): 138 to 1,697 s each on 16 vCPUs (AMD EPYC, Intel Xeon).", "search for the step's paths with the learned potential PET-MAD and D3(BJ) (152 atoms): 4,670 s on 16 vCPUs (AMD EPYC).", "r²SCAN+rVV10 search for saddles and their ends in our DFT code, with the learned potential PET-MAD choosing the steps, 2 runs (152 atoms): 5,932 to 9,580 s each on 16 vCPUs (AMD EPYC).", "rev-vdW-DF2 single point in our DFT code, with a search for lower electronic states, 2 runs (152 atoms): 75 to 152 s each on 16 vCPUs (AMD EPYC, Intel Xeon).", "RPBE single point in our DFT code, with a search for lower electronic states, 2 runs (152 atoms): 58 to 96 s each on 16 vCPUs (AMD EPYC, Intel Xeon).", "HSE06-D3(BJ) single point in our DFT code, with a search for lower electronic states (152 atoms): 21 s on one H100.", "rev-vdW-DF2 single points on 3 structures in our DFT code, with a search for lower electronic states (152 atoms): 1,372 s on 16 vCPUs (Intel Xeon).", "RPBE single points on 3 structures in our DFT code, with a search for lower electronic states (152 atoms): 498 s on 16 vCPUs (AMD EPYC).", "HSE06-D3(BJ) single points on 3 structures in our DFT code, with a search for lower electronic states (152 atoms): 2,067 s on 16 vCPUs (AMD EPYC).", "r²SCAN+rVV10 force constants by finite differences in our DFT code, 4 runs (152 atoms): 1,291 to 11,668 s each on 16 vCPUs (AMD EPYC, AMD EPYC 9755).", "search for the lowest product with the learned potential PET-MAD and D3(BJ) (152 atoms): 586 s on 16 vCPUs (AMD EPYC).", "HSE06-D3(BJ) single point in our DFT code, with a search for lower electronic states (152 atoms): 2,531 s on 16 vCPUs (Intel Xeon)."]}